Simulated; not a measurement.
{"formula": "Ge2Sb2Te5", "space_group": "P-3m1", "property": "core-level shift in X-ray photoemission", "of": {"line": "Te 3d", "reference": "NiTe₂, in space group 164"}, "method": {"name": "r²SCAN without spin–orbit coupling, with a core electron lifted to the Fermi level on one atom in a supercell of 81 atoms, and the valence electrons relaxed (ΔSCF). Our own script subtracts the reference crystal's result", "program": "VASP 6.6.1", "known_error": "In our tests on 43 lines of metals it missed the measured shifts by 0.3 eV on average, and Pd's and Pt's in intermetallics were about 0.6 too high."}, "notes": ["The sites of Te are numbered as the structure lists them, and a value without a site is the mean over its atoms.", "A positive shift is a higher binding energy than the reference's. The initial-state part is from the level's depth in the ground state, and the screening part is positive where the hole is screened less well than in the reference. Satellites, vibrations and surfaces are left out.", "The level's depth is from the crystal's own cell, and the screening part from two runs of the supercell with the same settings, with the hole and without. There the hole's atom is a species of its own, and the others may have softer PAW files.", "The reference was calculated at its measured structure."], "caution": "The crystal's structure or ground state is in some doubt; see the notes after the results.", "structure": {"cell": {"a": 4.212, "c": 17.706}, "sites": [["Ge", "2c", 0, 0, 0.3343], ["Sb", "2d", "1/3", "2/3", 0.1138], ["Te", "1a", 0, 0, 0], ["Te", "2d", "1/3", "2/3", 0.4136], ["Te", "2d", "1/3", "2/3", 0.7878]], "relaxed_in": "r²SCAN+rVV10", "starting_structure": "a calculated one from the Materials Project"}, "values": {"binding_energy_from_the_fermi_level_eV": 572.95, "binding_energy_shift_eV": 0.33, "initial_state_part_eV": 0.04, "screening_part_eV": 0.3, "binding_energy_from_the_fermi_level_by_site_eV": {"Te1": 572.9, "Te2": 572.79, "Te3": 573.13}, "binding_energy_shift_by_site_eV": {"Te1": 0.28, "Te2": 0.17, "Te3": 0.51}, "initial_state_part_by_site_eV": {"Te1": -0.02, "Te2": -0.2, "Te3": 0.3}, "screening_part_by_site_eV": {"Te1": 0.3, "Te2": 0.37, "Te3": 0.22}, "counted_from": "the Fermi level", "reference_counted_from": "the Fermi level"}, "ground_state": {"method": "r²SCAN+rVV10", "program": "our DFT code", "energy_above_hull_meV_per_atom": 29, "magnetic_order": "none"}, "notes_on_the_results": {"notes": ["The remaining notes are on the crystal's structure and ground state.", "Another structure of this formula, one from the Materials Project in space group P-3m1 too but with its atoms arranged differently, lies 6 meV per atom below the crystal.", "The ground state's bands, in r²SCAN+rVV10, touch or overlap only slightly, and that functional can close a real gap.", "Spin–orbit coupling takes the ground state's density of states at the Fermi level from 0.06 to 0.03 per eV per atom."]}, "run_times": {"this_property": ["VASP, r²SCAN ground state with its core levels, 2 runs: 87 s (3 atoms, 3,757 k-points) and 2.1 min (9 atoms, 441 k-points) on 16 vCPUs (AMD EPYC).", "VASP, r²SCAN ΔSCF core-level binding energy from a ground state and a core-hole run, 4 runs: from 10 min (54 atoms, 25 k-points) to 19 min (81 atoms, 18 k-points) on 16 vCPUs, summing to 56 min.", "Together these used 16 vCPU-hours.", "Its runs, timed or not, include those on its reference."]}}